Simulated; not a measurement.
{"formula": "Na2HPO3·5H2O", "space_group": "Pmn2_1", "property": "electric field gradients and quadrupole couplings", "method": {"name": "r²SCAN+rVV10", "program": "dft", "known_error": "In our tests on 74 crystals, 83 quadrupole couplings of various elements lay typically 10% from the measured ones, and within 25% four times in five, though small ones can be far off."}, "notes": ["The gradients are for atoms at rest. Vzz is the tensor's principal value of largest size. A coupling is the size of eQVzz/h, for the isotope's tabulated quadrupole moment Q (Stone, IAEA, INDC(NDS)-0833, 2021). A site's number counts its element's sites in the structure's order.", "Our tests had no ²H. Where water or a CH₃, NH₃ or NH₄ group turns, a measured coupling is an average, and can be far smaller.", "The remaining notes are on the crystal's structure and ground state.", "The gap in r²SCAN+rVV10 is typically 20 to 30% too narrow, by our tests."], "caution": "Some of these results are doubtful; see the notes after them.", "values": {"sites": {"Na1": {"Vzz_1e21_V_per_m2": 0.87, "asymmetry": 0.77, "Vzz_axis": "at 55° to its shortest bond (to O)", "isotope": "23Na", "quadrupole_coupling_size_MHz": 2.19, "highest_NQR_line_MHz": 1.2}, "Na2": {"Vzz_1e21_V_per_m2": 0.47, "asymmetry": 0.53, "Vzz_axis": "at 57° to its shortest bond (to O)", "isotope": "23Na", "quadrupole_coupling_size_MHz": 1.18, "highest_NQR_line_MHz": 0.618}, "H1": {"Vzz_1e21_V_per_m2": 1.63, "asymmetry": 0.0, "isotope": "2H", "quadrupole_coupling_size_MHz": 0.113, "highest_NQR_line_MHz": 0.085}, "H2": {"Vzz_1e21_V_per_m2": 3.34, "asymmetry": 0.12, "isotope": "2H", "quadrupole_coupling_size_MHz": 0.231, "highest_NQR_line_MHz": 0.18}, "H3": {"Vzz_1e21_V_per_m2": 3.43, "asymmetry": 0.12, "isotope": "2H", "quadrupole_coupling_size_MHz": 0.237, "highest_NQR_line_MHz": 0.185}, "H4": {"Vzz_1e21_V_per_m2": 3.48, "asymmetry": 0.12, "isotope": "2H", "quadrupole_coupling_size_MHz": 0.24, "highest_NQR_line_MHz": 0.188}, "H5": {"Vzz_1e21_V_per_m2": 3.58, "asymmetry": 0.12, "isotope": "2H", "quadrupole_coupling_size_MHz": 0.247, "highest_NQR_line_MHz": 0.193}, "H6": {"Vzz_1e21_V_per_m2": 3.55, "asymmetry": 0.12, "isotope": "2H", "quadrupole_coupling_size_MHz": 0.245, "highest_NQR_line_MHz": 0.191}, "P": {"Vzz_1e21_V_per_m2": 0.78, "asymmetry": 0.91}, "O1": {"Vzz_1e21_V_per_m2": 7.57, "asymmetry": 0.07, "isotope": "17O", "quadrupole_coupling_size_MHz": 4.68, "highest_NQR_line_MHz": 1.4}, "O2": {"Vzz_1e21_V_per_m2": -12.7, "asymmetry": 0.85, "isotope": "17O", "quadrupole_coupling_size_MHz": 7.87, "highest_NQR_line_MHz": 2.13}, "O3": {"Vzz_1e21_V_per_m2": 7.35, "asymmetry": 0.25, "isotope": "17O", "quadrupole_coupling_size_MHz": 4.55, "highest_NQR_line_MHz": 1.35}, "O4": {"Vzz_1e21_V_per_m2": -13.5, "asymmetry": 0.84, "isotope": "17O", "quadrupole_coupling_size_MHz": 8.33, "highest_NQR_line_MHz": 2.26}, "O5": {"Vzz_1e21_V_per_m2": -13.3, "asymmetry": 0.83, "isotope": "17O", "quadrupole_coupling_size_MHz": 8.26, "highest_NQR_line_MHz": 2.25}}}, "structure": {"cell": {"a": 7.061, "b": 6.401, "c": 8.981}, "sites": [["Na", "2a", 0, 0.0076, 0], ["Na", "2a", 0, 0.963, 0.424], ["H", "2a", 0, 0.3972, 0.4972], ["H", "4b", 0.1113, 0.6841, 0.1935], ["H", "4b", 0.1673, 0.9453, 0.7569], ["H", "4b", 0.2169, 0.3454, 0.8977], ["H", "4b", 0.208, 0.7137, 0.7969], ["H", "4b", 0.2517, 0.3651, 0.0683], ["P", "2a", 0, 0.3527, 0.6512], ["O", "2a", 0, 0.1162, 0.6669], ["O", "2a", 0, 0.776, 0.192], ["O", "4b", 0.1796, 0.4557, 0.7141], ["O", "4b", 0.2304, 0.8565, 0.8307], ["O", "4b", 0.2371, 0.2631, 0.9882]], "relaxed_in": "r²SCAN+rVV10", "starting_structure": "a measured one from the Crystallography Open Database"}, "ground_state": {"method": "r²SCAN+rVV10", "program": "dft", "energy_above_hull_meV_per_atom": 10, "magnetic_order": "none"}, "notes_on_the_results": {"notes": ["Where the asymmetry is near 1, Vzz's sign and axis say little.", "The remaining notes are on the crystal's structure and ground state.", "Its volume ends 5% smaller than in the measured structure from which it began. The calculation leaves out thermal and zero-point expansion."]}, "run_times": {"this_property": ["r²SCAN+rVV10 single point with electric field gradients (44 atoms, 96 k-points): 19 s on 16 vCPUs (AMD EPYC)."]}}